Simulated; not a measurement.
{"formula": "RbTlSn2Br6", "space_group": "C2/c", "property": "orbital make-up of the electronic states", "method": {"name": "r²SCAN+rVV10, with Löwdin's projections of the states", "program": "our DFT code", "known_error": "In our tests on 61 crystals, our DFT code and VASP agreed within 0.05 eV on a centre and 1 point on a share nine times in ten, but another choice of orbitals often changes a share by 10 to 60% of itself, and typically moves a centre by 0.1 eV, or by 0.3 for an early metal's d and 0.7 for a metal's p."}, "notes": ["Our DFT code projects the states on free atoms' orbitals, made orthogonal by Löwdin's method, and our own script averages over energy, so counts and shares are approximate.", "A shell's centre is the mean energy of the middle 80% of its filled states, over all its element's atoms, and its marks are the means around their 10% and 90% points. Its count includes its share of the bonds, so a formally empty shell has one too.", "Energies are from the valence-band top, and states are counted down to −17 eV. A shell may have gaps between its marks, so its centre is a mean and needn't be a level. Weight in a distant band can pull a mark far out, and the centre too.", "The shares of the highest filled and the lowest empty state are means over any states that are degenerate with them. Those within 0.3 eV can differ, since a flatter band nearby can outweigh that state.", "The rest of the states lies in shells that aren't named, such as most elements' outer s, or in no orbital, as between the atoms. Most metals' empty p shells aren't projected on, so their neighbours' counts and shares take in part of that weight.", "These states are calculated without spin–orbit coupling, which would split Br 4p, Rb 4p, Sn 5p and Tl 6p.", "The remaining notes are on the crystal's structure and ground state.", "Without spin–orbit coupling, the gap in r²SCAN+rVV10 of a halide of Tl or Pb is typically about 10% too narrow.", "With spin–orbit coupling a gap in r²SCAN+rVV10 is usually too narrow, so it needn't be nearer the real one than the gap without."], "values": {"filled_shells": {"Rb 4p": {"electrons_per_atom": 6.0, "centre_eV": -9.89, "lower_mark_eV": -9.9, "upper_mark_eV": -9.9}, "Tl 6s": {"electrons_per_atom": 2.0, "centre_eV": -3.99, "lower_mark_eV": -5.0, "upper_mark_eV": -0.9}, "Tl 6p": {"electrons_per_atom": 0.8, "centre_eV": null, "lower_mark_eV": null, "upper_mark_eV": -1.2}, "Sn 5s": {"electrons_per_atom": 1.8, "centre_eV": -4.94, "lower_mark_eV": -8.0, "upper_mark_eV": -0.5}, "Sn 5p": {"electrons_per_atom": 1.6, "centre_eV": null, "lower_mark_eV": null, "upper_mark_eV": -0.7}, "Br 4p": {"electrons_per_atom": 5.4, "centre_eV": -1.97, "lower_mark_eV": -3.9, "upper_mark_eV": -0.9}}, "shares_within_0.3_eV_of_the_valence_band_top_percent": {"Br 4p": 58, "Sn 5s": 26, "Sn 5p": 13, "Tl 6p": 1, "Tl 6s": 1, "the rest": 1}, "shares_within_0.3_eV_of_the_conduction_band_bottom_percent": {"Sn 5p": 51, "Tl 6p": 24, "Br 4p": 10, "Sn 5s": 3, "the rest": 11}, "shares_of_the_highest_filled_state_percent": {"Br 4p": 58, "Sn 5s": 28, "Sn 5p": 13, "the rest": 1}, "shares_of_the_lowest_empty_state_percent": {"Sn 5p": 50, "Tl 6p": 27, "Br 4p": 8, "Sn 5s": 3, "the rest": 12}}, "structure": {"cell": {"a": 15.31, "b": 10.046, "c": 12.041, "beta": 128.33}, "sites": [["Rb", "4e", 0, 0.1709, 0.25], ["Tl", "4e", 0, 0.682, 0.25], ["Sn", "8f", 0.1956, 0.4506, 0.6754], ["Br", "8f", 0.0858, 0.3168, 0.0779], ["Br", "8f", 0.1106, 0.0797, 0.6799], ["Br", "8f", 0.193, 0.4324, 0.4485]], "relaxed_in": "r²SCAN+rVV10", "starting_structure": "a calculated one from the Alexandria database"}, "ground_state": {"method": "r²SCAN+rVV10", "program": "our DFT code", "energy_above_hull_meV_per_atom": 52, "magnetic_order": "none"}, "notes_on_the_results": {"notes": ["Part of Tl 6p lies far down, among the s bands, which pull its lower mark down to −14.4 eV, and can pull its centre too, which comes out at −4.19 eV, so neither is given as a value.", "Part of Sn 5p lies far down, among the s bands, which pull its lower mark down to −13.4 eV, and can pull its centre too, which comes out at −3.59 eV, so neither is given as a value.", "The highest energy at which Rb 4p holds most of the states is −9.86 eV, and the next band begins 3.05 eV above that."]}, "run_times": {"this_property": ["Our DFT code, r²SCAN+rVV10 single point with density of states (20 atoms, 4×4×4 k-mesh, 8×8×8 k-mesh for the density of states): 2.3 min on 16 vCPUs (Intel Xeon)."]}}